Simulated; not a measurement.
{"formula": "KCeAgSe3", "space_group": "P2_1/m", "property": "spin–orbit splittings at the band edges", "method": {"name": "r²SCAN with spin–orbit coupling", "program": "dft", "known_error": "In our tests on 11 semiconductors with no atom heavier than tellurium, r²SCAN's split-off energies were typically 5% under the measured ones (in Carrier and Wei, arXiv:cond-mat/0403409), while its gaps are usually too narrow, and its spin splittings have had only one test against measurement (Sakano et al., arXiv:1205.3005)."}, "notes": ["The bands, and so the gap, were made self-consistent with spin–orbit coupling, with no atom moved.", "The crystal has an inversion, which with time reversal keeps every level twofold, so no band's spins are split.", "Coordinates of k are in the reciprocal axes of the conventional cell.", "The remaining notes are on the crystal's structure and ground state.", "r²SCAN leaves the 4f electron of trivalent Ce at the Fermi level, which can make an insulator a metal. A partly filled 4f shell has several states in r²SCAN, and a calculation can end in one that is up to 0.1 eV per atom above the lowest.", "r²SCAN+rVV10 puts Cu's and Ag's filled d levels too high, so such a compound's gap is typically 0.6 to 1.1 eV too narrow, and can close."], "caution": "The crystal's structure or ground state is in some doubt; see the notes after the results.", "structure": {"cell": {"a": 8.706, "b": 4.261, "c": 9.549, "beta": 105.8}, "sites": [["K", "2e", 0.2104, 0.25, 0.2531], ["Ag", "2e", 0.081, 0.25, 0.5907], ["Ce", "2e", 0.6847, 0.25, 0.1602], ["Se", "2e", 0.1084, 0.25, 0.8723], ["Se", "2e", 0.5434, 0.25, 0.8472], ["Se", "2e", 0.7554, 0.25, 0.4638]], "relaxed_in": "r²SCAN+rVV10", "starting_structure": "a calculated one from the Alexandria database"}, "values": {"r²SCAN_gap_without_the_coupling_eV": 0.36, "r²SCAN_gap_with_the_coupling_eV": 0.25, "valence_top_at": "Γ", "conduction_bottom_at": "near k = (0.33, 0.44, −0.39)", "valence_spin_splitting_meV": 0, "valence_spin_splitting_coefficient_α_eV_Å": 0, "conduction_spin_splitting_meV": 0, "conduction_spin_splitting_coefficient_α_eV_Å": 0}, "ground_state": {"method": "r²SCAN+rVV10", "program": "dft", "energy_above_hull_meV_per_atom": 22, "magnetic_order": "none"}, "notes_on_the_results": {"notes": ["Without the coupling, neither edge is a threefold level that lies clear of the other bands, so no split-off energy is given.", "The remaining notes are on the crystal's structure and ground state.", "Its Ce comes out tetravalent, with no moment, which is doubtful in a compound without N, O, F or Cl: in our tests Ce was trivalent in all 30 such compounds that had a gap and a measured structure, though most of their formulas ask for that. So the real crystal, if it exists, may have moments on Ce, and then a narrower gap or none, whatever the method's usual error."]}, "run_times": {"this_property": ["r²SCAN single point, 2 runs (12 atoms): 19 s (30 k-points) and 44 s (120 k-points) on 4 vCPUs (Intel Xeon).", "r²SCAN single point with band energies, 2 runs (12 atoms, 72 k-points): 6 s (bands at 37 k-points) and 39 s (bands at 137 k-points) on 16 vCPUs (AMD EPYC).", "r²SCAN+SOC single point with band energies (12 atoms, 48 k-points, with a search for the band edges over many further k-points): 13 s on 16 vCPUs (AMD EPYC).", "Together these used 20 vCPU-minutes."]}}